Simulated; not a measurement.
{"formula": "YSc2Zn3", "space_group": "P4/mmm", "property": "electric field gradients and quadrupole couplings", "method": {"name": "r²SCAN", "program": "dft", "known_error": "In our tests on 74 crystals, 83 quadrupole couplings of various elements lay typically 10% from the measured ones, and within 25% four times in five, though small ones can be far off."}, "notes": ["The gradients are for atoms at rest. Vzz is the tensor's principal value of largest size. A coupling is the size of eQVzz/h, for the isotope's tabulated quadrupole moment Q (Stone, IAEA, INDC(NDS)-0833, 2021). A site's number counts its element's sites in the structure's order."], "caution": "Some of these results are doubtful; see the notes after them.", "values": {"sites": {"Y": {"Vzz_1e21_V_per_m2": -3.05, "asymmetry": 0.0}, "Sc": {"Vzz_1e21_V_per_m2": 0.38, "asymmetry": 0.0, "Vzz_axis": "along c", "isotope": "45Sc", "quadrupole_coupling_size_MHz": 2.0, "highest_NQR_line_MHz": 0.428}, "Zn1": {"Vzz_1e21_V_per_m2": -0.03}, "Zn2": {"Vzz_1e21_V_per_m2": -0.3, "asymmetry": 0.0, "isotope": "67Zn", "quadrupole_coupling_size_MHz": 0.893, "highest_NQR_line_MHz": 0.268}}}, "structure": {"cell": {"a": 3.408, "c": 10.23}, "sites": [["Y", "1a", 0, 0, 0], ["Sc", "2g", 0, 0, 0.341], ["Zn", "1d", 0.5, 0.5, 0.5], ["Zn", "2h", 0.5, 0.5, 0.1876]], "relaxed_in": "r²SCAN", "starting_structure": "a calculated one from the Alexandria database"}, "ground_state": {"method": "r²SCAN", "program": "dft", "energy_above_hull_meV_per_atom": 10, "magnetic_order": "none"}, "notes_on_the_results": {"notes": ["At Y, Zn1 and Zn2, a coarser mesh of k-points may change the gradient by up to a quarter, or by 0.04 × 10²¹ V/m² where it is small.", "At Zn1 the asymmetry comes out as 0.00, and 67Zn's coupling and highest NQR line as 0.076 and 0.023 MHz. Only Vzz is given as a value, and it shows only that the gradient is near zero, since in a metal so small a one may be mostly the k-mesh's noise."]}, "run_times": {"this_property": ["r²SCAN single point with electric field gradients (6 atoms, 3,380 k-points): 15 s on 16 vCPUs (AMD EPYC).", "r²SCAN single point with electric field gradients (6 atoms, 1,568 k-points): 22 s on 4 vCPUs (AMD EPYC).", "Together these used 5.5 vCPU-minutes."]}}